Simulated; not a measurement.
{"formula": "KAg5F6", "space_group": "C2/m", "property": "orbital make-up of the electronic states", "method": {"name": "r²SCAN, with Löwdin's projections of the states", "program": "our DFT code", "known_error": "In our tests on 61 crystals, our DFT code and VASP agreed within 0.05 eV on a centre and 1 point on a share nine times in ten, but another choice of orbitals often changes a share by 10 to 60% of itself, and typically moves a centre by 0.1 eV, or by 0.3 for an early metal's d and 0.7 for a metal's p."}, "notes": ["Our DFT code projects the states on free atoms' orbitals, made orthogonal by Löwdin's method, and our own script averages over energy, so counts and shares are approximate.", "A shell's centre is the mean energy of the middle 80% of its filled states, over all its element's atoms, and its marks are the means around their 10% and 90% points. Its count includes its share of the bonds, so a formally empty shell has one too.", "What a shell has below the lowest energy that is counted, as in the 2s bands of N, O and F, is left out, so its count can be short.", "Energies are from the valence-band top, and states are counted down to −12 eV, or −17 for K 3p. A shell may have gaps between its marks, so its centre is a mean and needn't be a level. Weight in a distant band can pull a mark far out, and the centre too.", "The shares of the highest filled and the lowest empty state are means over any states that are degenerate with them. Those within 0.3 eV can differ, since a flatter band nearby can outweigh that state.", "The remaining notes are on the crystal's structure and ground state.", "r²SCAN puts Cu's and Ag's filled d levels too high, so such a compound's gap is typically 1 to 2 eV too narrow, and can close."], "caution": "Some of these results are doubtful; see the notes after them.", "values": {"filled_shells": {"K 3p": {"electrons_per_atom": 6.0, "centre_eV": -11.8, "lower_mark_eV": -11.8, "upper_mark_eV": -11.8}, "Ag 4d": {"electrons_per_atom": 9.9, "centre_eV": -1.45, "lower_mark_eV": -3.4, "upper_mark_eV": -0.5}, "F 2p": {"electrons_per_atom": 5.7, "centre_eV": -3.84, "lower_mark_eV": -4.7, "upper_mark_eV": -1.1}}, "shares_within_0.3_eV_of_the_valence_band_top_percent": {"Ag 4d": 71, "F 2p": 28, "the rest": 1}, "shares_within_0.3_eV_of_the_conduction_band_bottom_percent": {"Ag 4d": 10, "F 2p": 8, "the rest": 82}, "shares_of_the_highest_filled_state_percent": {"Ag 4d": 69, "F 2p": 30, "the rest": 1}, "shares_of_the_lowest_empty_state_percent": {"Ag 4d": 12, "F 2p": 6, "the rest": 82}}, "structure": {"cell": {"a": 6.324, "b": 9.93, "c": 5.996, "beta": 103.74}, "sites": [["K", "2a", 0, 0, 0], ["Ag", "2d", 0, 0.5, 0.5], ["Ag", "4g", 0, 0.3514, 0], ["Ag", "4h", 0, 0.1848, 0.5], ["F", "4i", 0.2383, 0, 0.7005], ["F", "8j", 0.2514, 0.321, 0.7692]], "relaxed_in": "r²SCAN", "starting_structure": "a calculated one from the Alexandria database"}, "ground_state": {"method": "r²SCAN", "program": "our DFT code", "energy_above_hull_meV_per_atom": 32, "magnetic_order": "none"}, "notes_on_the_results": {"notes": ["The highest energy at which K 3p holds most of the states is −11.72 eV, and the next band begins 6.40 eV above that.", "The rest of the states lies in shells that aren't named, such as most elements' outer s, or in no orbital, as between the atoms. At the conduction-band bottom it is so large that the named shells are a poor description. Most metals' empty p shells aren't projected on, so their neighbours' counts and shares take in part of that weight."]}, "run_times": {"this_property": ["Our DFT code, r²SCAN single point with density of states (12 atoms, 180 k-points, 1,210-point k-mesh for the density of states): 39 s on 16 vCPUs (Intel Xeon)."]}}